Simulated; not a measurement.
{"formula": "Hf4ZrMo", "space_group": "C2/m", "property": "orbital make-up of the electronic states", "method": {"name": "r²SCAN, with Löwdin's projections of the states", "program": "our DFT code", "known_error": "In our tests on 61 crystals, our DFT code and VASP agreed within 0.05 eV on a centre and 1 point on a share nine times in ten, but another choice of orbitals often changes a share by 10 to 60% of itself, and typically moves a centre by 0.1 eV, or by 0.3 for an early metal's d and 0.7 for a metal's p."}, "notes": ["Our DFT code projects the states on free atoms' orbitals, made orthogonal by Löwdin's method, and our own script averages over energy, so counts and shares are approximate.", "A shell's centre is the mean energy of the middle 80% of its filled states, over all its element's atoms, and its marks are the means around their 10% and 90% points. Its count includes its share of the bonds, so a formally empty shell has one too.", "Energies are from the Fermi level, and states are counted down to −17 eV. A shell may have gaps between its marks, so its centre is a mean and needn't be a level. Weight in a distant band can pull a mark far out, and the centre too.", "Densities of states are of both spins, and are converged to about 5%, except beside narrow peaks and in dips. Those at the Fermi level are averaged over about 0.1 eV, so beside a steep edge they take in its tail.", "The rest of the states lies in shells that aren't named, such as most elements' outer s, or in no orbital, as between the atoms. Most metals' empty p shells aren't projected on, so their neighbours' counts and shares take in part of that weight.", "These states are calculated without spin–orbit coupling, which would split Hf 5d."], "values": {"filled_shells": {"Hf 5d": {"electrons_per_atom": 3.0, "centre_eV": -1.57, "lower_mark_eV": -3.3, "upper_mark_eV": -0.3}, "Zr 4d": {"electrons_per_atom": 3.1, "centre_eV": -1.35, "lower_mark_eV": -3.1, "upper_mark_eV": -0.3}, "Mo 4d": {"electrons_per_atom": 5.5, "centre_eV": -1.6, "lower_mark_eV": -3.2, "upper_mark_eV": -0.6}}, "states_at_the_fermi_level_per_eV_per_atom": 1.09, "mean_states_per_eV_per_atom_in_ranges_from_the_fermi_level": {"−1.5 to 0 eV": 1.39, "−0.3 to 0 eV": 1.08, "0 to 0.3 eV": 1.17, "0 to 1.5 eV": 0.89}, "shares_at_the_fermi_level_percent": {"Hf 5d": 60, "Zr 4d": 17, "Mo 4d": 9, "the rest": 14}, "states_at_the_fermi_level_per_eV_per_atom_of_its_element": {"Hf 5d": 0.99, "Zr 4d": 1.13, "Mo 4d": 0.57}}, "structure": {"cell": {"a": 10.956, "b": 3.388, "c": 7.371, "beta": 110.93}, "sites": [["Hf", "4i", 0.3332, 0, 0.1943], ["Hf", "4i", 0.3557, 0, 0.6399], ["Zr", "2a", 0, 0, 0], ["Mo", "2c", 0, 0, 0.5]], "relaxed_in": "r²SCAN", "starting_structure": "a calculated one from the Alexandria database"}, "ground_state": {"method": "r²SCAN", "program": "our DFT code", "energy_above_hull_meV_per_atom": 66, "magnetic_order": "none"}, "notes_on_the_results": {"notes": ["Within 1.5 eV of the Fermi level the density of states, per eV and atom and averaged over about 0.1 eV, is highest (2.17) at −1.10 eV. It stays above half of that from −1.38 to −0.38 eV. Within 1.5 eV of the Fermi level it is lowest (0.58) at +1.20 eV."]}, "run_times": {"this_property": ["Our DFT code, r²SCAN single point with density of states (6 atoms, 605 k-points, 4,000-point k-mesh for the density of states): 68 s on 16 vCPUs (AMD EPYC)."]}}